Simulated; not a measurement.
{"formula": "Ag2In2SeS3", "space_group": "C2", "property": "core-level shift in X-ray photoemission", "of": {"line": "In 3d", "reference": "indium, in space group 139"}, "method": {"name": "r²SCAN without spin–orbit coupling, with a core electron taken out of one atom in a supercell of 48 atoms, and the valence electrons relaxed (ΔSCF). Our own script subtracts the reference crystal's result", "program": "VASP 6.6.1, with our DFT code and pydefect 0.10.1 for a charged supercell's images", "known_error": "In our tests on 31 lines of mostly covalent crystals with a gap and no oxygen or halogen, it missed the measured shifts by 0.3 eV on average, usually too high, and by about 0.9 in diamond, AlN and ZnS, while in ionic oxides most shifts were about 1 eV too high."}, "notes": ["The hole leaves the supercell charged. The screening part includes a correction of +0.28 eV for its periodic images, with the electrons' permittivity of 6.9 to 7.1 that our DFT code gives in r²SCAN.", "Counted from the valence band's top, as the known error's measurements of such crystals are too, a shift tells as much of that top as of the atom's charge. Counted from the Fermi level, as most spectra are, the line would lie higher by up to that top's real distance from the conduction band. The top is r²SCAN's, whose error differs between kinds of state, so a small shift between two crystals with unlike tops may be the functional's.", "A positive shift is a higher binding energy than the reference's. The initial-state part is from the level's depth in the ground state, and the screening part is positive where the hole is screened less well than in the reference. Satellites, vibrations and surfaces are left out.", "The level's depth is from the crystal's own cell, and the screening part from two runs of the supercell with the same settings, with the hole and without. There the hole's atom is a species of its own, and the others may have softer PAW files.", "The reference was calculated at its measured structure.", "The remaining notes are on the crystal's structure and ground state.", "r²SCAN+rVV10 puts Cu's and Ag's filled d levels too high, so such a compound's gap is typically 0.6 to 1.1 eV too narrow, and can close."], "values": {"binding_energy_from_the_valence_band_top_eV": 444.32, "binding_energy_shift_eV": 0.42, "initial_state_part_eV": -0.43, "screening_part_eV": 0.85, "counted_from": "the valence band's top", "reference_counted_from": "the Fermi level"}, "structure": {"cell": {"a": 12.827, "b": 5.879, "c": 5.974, "beta": 117.4}, "sites": [["Ag", "4c", 0.1346, 0, 0.8647], ["In", "4c", 0.1251, 0.4866, 0.377], ["Se", "2a", 0, 0.7459, 0], ["S", "2b", 0, 0.2502, 0.5], ["S", "4c", 0.2479, 0.2338, 0.2631]], "relaxed_in": "r²SCAN+rVV10", "starting_structure": "a calculated one from the Open Quantum Materials Database"}, "ground_state": {"method": "r²SCAN+rVV10", "program": "our DFT code", "energy_above_hull_meV_per_atom": 7, "magnetic_order": "none"}, "run_times": {"this_property": ["Our DFT code, r²SCAN DFPT permittivity and Born charges with their ground state (8 atoms, 180 k-points, further k-points of its own for the field's response): 43 s on 16 vCPUs (AMD EPYC).", "pydefect, image-charge correction: 1 s on 4 vCPUs (AMD EPYC).", "Its runs, timed or not, include those on its reference."]}}